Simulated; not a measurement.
{"formula": "Zr3Ga4", "space_group": "Cmcm", "property": "electric field gradients and quadrupole couplings", "method": {"name": "r²SCAN", "program": "dft", "known_error": "In our tests on 74 crystals, 83 quadrupole couplings of various elements lay typically 10% from the measured ones, and within 25% four times in five, though small ones can be far off."}, "notes": ["The gradients are for atoms at rest. Vzz is the tensor's principal value of largest size. A coupling is the size of eQVzz/h, for the isotope's tabulated quadrupole moment Q (Stone, IAEA, INDC(NDS)-0833, 2021). A site's number counts its element's sites in the structure's order."], "caution": "Some of these results are doubtful; see the notes after them.", "values": {"sites": {"Zr1": {"Vzz_1e21_V_per_m2": -6.39, "asymmetry": 0.48, "isotope": "91Zr", "quadrupole_coupling_size_MHz": 27.2, "highest_NQR_line_MHz": 7.83}, "Zr2": {"Vzz_1e21_V_per_m2": -2.26, "asymmetry": 0.11, "isotope": "91Zr", "quadrupole_coupling_size_MHz": 9.63, "highest_NQR_line_MHz": 2.88}, "Ga1": {"Vzz_1e21_V_per_m2": -3.28, "asymmetry": 0.91, "Vzz_axis": "at 90° to its shortest bond (to Ga)", "isotope": "69Ga", "quadrupole_coupling_size_MHz": 13.5, "highest_NQR_line_MHz": 7.65}, "Ga2": {"Vzz_1e21_V_per_m2": 2.42, "asymmetry": 0.69, "Vzz_axis": "along c", "isotope": "69Ga", "quadrupole_coupling_size_MHz": 10.0, "highest_NQR_line_MHz": 5.39}, "Ga3": {"Vzz_1e21_V_per_m2": -6.57, "asymmetry": 0.38, "Vzz_axis": "at 88° to its shortest bond (to Ga)", "isotope": "69Ga", "quadrupole_coupling_size_MHz": 27.2, "highest_NQR_line_MHz": 13.9}}}, "structure": {"cell": {"a": 3.873, "b": 10.115, "c": 13.193}, "sites": [["Zr", "4c", 0, 0.0119, 0.25], ["Zr", "8f", 0, 0.3009, 0.1], ["Ga", "4a", 0, 0, 0], ["Ga", "4c", 0, 0.7415, 0.25], ["Ga", "8f", 0, 0.4099, 0.6041]], "relaxed_in": "r²SCAN", "starting_structure": "a calculated one from the Alexandria database"}, "ground_state": {"method": "r²SCAN", "program": "dft", "energy_above_hull_meV_per_atom": 45, "magnetic_order": "none"}, "notes_on_the_results": {"notes": ["By Löwdin's projections, Ga1's p orbital along the axis of Vzz holds 0.92 electrons, and the two across it 0.72 each on average; Ga2's p orbital along the axis of Vzz holds 0.77 electrons, and the two across it 0.88 each on average; Ga3's p orbital along the axis of Vzz holds 0.98 electrons, and the two across it 0.76 each on average. These counts move charge from anions to cations, so they compare only between sites with like neighbours, and to about 0.03 electron. In our tests such counts followed large changes of a gradient, but not always those of about 10%.", "At Zr1 and Zr2, a coarser mesh of k-points may change the gradient by up to a quarter, or by 0.04 × 10²¹ V/m² where it is small.", "Where the asymmetry is near 1, Vzz's sign and axis say little."]}, "run_times": {"this_property": ["r²SCAN single point with electric field gradients, 2 runs (14 atoms): 15 s (450 k-points) and 19 s (864 k-points) on 16 vCPUs (AMD EPYC).", "r²SCAN single point (14 atoms, 450 k-points): 23 s on 16 vCPUs (AMD EPYC).", "Together these used 15 vCPU-minutes."]}}